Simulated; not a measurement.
{"material": "amorphous SiO₂/largely crystalline HfO₂ with an oxide layer of 75% Sn and 25% Tc", "family": "dipole layers between amorphous silica and largely crystalline hafnia", "design": {"dopant": "Tc", "codopant": "Sn", "share": 75}, "added_cations_1e14_per_cm2": {"Sn": 5.44, "Tc": 1.81}, "method": "Learned potentials made this structure. NEP89 quenched the two films, and PET-MAD relaxed them, and then, with every mass set to 25 u, melted the middle of the stack at 5000 K, held it at 3200 K for 4.5 ps, cooled it to 1400 K in 9 ps and then to 100 K, and relaxed it. r²SCAN at 500 eV (PAW, Γ point, dipole correction) then relaxed it for up to 12 steps, towards 0.12 eV/Å. Atoms tagged 0 stayed where the potentials put them, and those tagged 2 moved as one body. The undoped stacks' and crystalline oxides' values were calculated beforehand in the DFT code, with the same PAW files. A threshold shift is the vacuum step of a blank, which is the same stack with a layer of HfO₂, less this stack's. In trials with Tc alone, no chain of bonds joined the silica to the hafnia in 8 of 11 cells. The shift of such a cell is that of two separate faces with the oxide between them, and not of a bonded gate stack.", "check_against_measurements": "This method missed its check: for six elements, differences between mean shifts were 0.32 V off, where 0.25 was allowed and predicting no change gives 0.44. That supports a large change's direction, and not its size. The other quantities are unchecked. No measured shift was compared for Sn. No measured shift was compared for Tc.", "limits": "There is no silicon channel, gate metal or fixed charge, and the layer was put at the interface by hand. The potentials have no explicit long-range electrostatics. PET-MAD's energies favour large dipoles more than r²SCAN's do, so it probably exaggerates differences between layers. The slab's free faces can set its gap. The melt's height is fixed by an assumed volume for each oxide, which the added thickness mostly repeats.", "note": "This is one small glass. Its step scatters from glass to glass by 0.6 to 1.2 V, depending on the layer, so only the mean of many is a prediction. A state's shares are as the DFT code divides it among the atoms, and another division would give other shares.", "zero_of_the_shifts": "The blank only adds HfO₂ to HfO₂, which should shift nothing, yet its vacuum step lies 0.26 ± 0.05 V from that of the stack with no layer, for an unknown cause. So the zero of these shifts is unsure by about that much, and those from the blank were mostly more negative than the measured ones.", "threshold_shift_of_all_cells_V": {"mean": 0.016, "standard_error": 0.079, "cells": 110, "mean_from_the_stack_with_no_layer": 0.303}, "r2SCAN": {"vacuum_step_hafnia_less_silica_eV": -1.496, "slab_gap_eV": 1.237, "highest_filled_state_shares": {"Si": 0.0, "O": 0.95, "Hf": 0.05, "Sn": 0.0, "Tc": 0.0}, "lowest_empty_state_shares": {"Si": 0.0, "O": 0.49, "Hf": 0.01, "Sn": 0.05, "Tc": 0.45}, "threshold_shift_V": 0.124, "largest_force_left_eV_per_angstrom": 0.119, "dopants": {"Sn": {"effective_coordination_number": 4.89, "oxygen_bond_angstrom": 2.03, "share_of_its_oxygens_on_Si": 0.45, "share_of_its_oxygens_on_Hf": 0.25}, "Tc": {"effective_coordination_number": 3.87, "oxygen_bond_angstrom": 1.721, "share_of_its_oxygens_on_Si": 0.0, "share_of_its_oxygens_on_Hf": 0.25}}, "Si_O_Si_bridges": 43, "oxygens_on_one_Si": 10, "O_O_bonds": 0}, "structure_from_the_learned_potentials": {"cell_angstrom": [10.5, 10.5, 30.0], "elements": "Si Si Si O Si O Si O O O O Si Si Si Si O O Si O Si Si O O Si O Si O O Si O O Si O Si O Si Si O Si Si Si O O O O O O O O Si O O O O Si O O O O O O O O O O O O O O O O O O Hf Hf O O O O O O O O O Hf O O O O O O O O Hf O O O Hf O Hf O O Hf O Hf Hf Hf O O O Hf O O Hf Hf O O Hf O O Hf Hf O O O Hf Hf O O Hf Hf O Hf O O O O Hf Hf O O Hf O O O Sn O O O O Sn O O O Sn O Sn O Tc O O O O O O Tc O Sn Sn O O", "tags": "101111000111011101011101101001101000010001110000010101001001000001010111211112112111222122212111221211221122222222112222112121111211212112121221111111111111111111111111111", "positions_angstrom": [[4.689, 8.181, 15.185], [4.583, 10.281, 6.153], [7.212, 7.005, 10.872], [10.306, 2.088, 11.707], [0.661, 8.99, 11.323], [8.437, 4.085, 10.081], [7.96, 3.932, 8.538], [3.571, 0.845, 5.395], [2.392, 4.998, 7.657], [2.857, 0.64, 12.933], [6.079, 6.928, 9.698], [0.864, 6.206, 12.641], [2.43, 1.911, 5.912], [3.225, 0.073, 11.436], [4.749, 3.209, 10.491], [3.03, 0.769, 9.954], [4.439, 0.126, 7.756], [3.575, 6.095, 11.074], [9.932, 1.533, 7.411], [7.491, 4.126, 11.392], [9.306, 0.846, 11.391], [6.791, 8.263, 11.803], [4.771, 2.489, 8.933], [5.24, 8.559, 12.19], [4.318, 4.78, 10.502], [3.667, 1.329, 8.557], [3.047, 6.776, 9.732], [2.744, 3.464, 5.484], [8.448, 7.494, 6.71], [0.358, 7.577, 12.035], [4.708, 9.871, 11.423], [3.612, 7.319, 6.44], [4.45, 7.161, 11.909], [7.721, 10.218, 5.971], [0.664, 5.128, 5.791], [2.115, 6.365, 8.488], [6.062, 6.389, 8.178], [6.285, 3.161, 10.956], [2.249, 4.91, 6.032], [8.604, 1.15, 8.265], [9.87, 1.815, 5.807], [2.346, 5.715, 12.096], [0.28, 8.756, 9.784], [8.728, 7.078, 10.331], [9.361, 3.34, 5.47], [0.924, 1.578, 5.342], [7.606, 2.42, 8.08], [9.434, 7.773, 7.987], [8.337, 8.736, 5.669], [10.013, 7.398, 9.388], [4.711, 6.505, 7.318], [3.905, 2.561, 11.7], [7.852, 10.403, 7.584], [7.918, 0.804, 12.219], [9.651, 4.77, 6.213], [9.295, 4.494, 7.786], [0.626, 6.237, 9.164], [6.132, 10.405, 5.626], [3.072, 6.178, 5.384], [10.28, 5.05, 12.419], [4.128, 8.732, 5.854], [7.008, 7.414, 7.403], [8.808, 6.131, 5.879], [6.715, 4.896, 8.168], [2.352, 7.602, 7.449], [2.214, 9.3, 11.431], [8.712, 0.802, 5.228], [5.05, 8.848, 13.78], [2.51, 1.845, 7.539], [8.978, 0.824, 9.797], [7.235, 4.72, 15.104], [7.401, 0.052, 15.044], [8.798, 1.599, 24.699], [3.304, 6.893, 20.545], [8.822, 0.01, 20.542], [4.821, 1.691, 17.637], [9.814, 8.533, 21.064], [8.767, 3.35, 22.744], [4.48, 10.231, 19.033], [5.301, 3.349, 19.565], [1.113, 8.585, 24.772], [4.656, 8.572, 21.062], [6.862, 10.106, 20.358], [2.042, 8.666, 20.838], [4.922, 5.087, 23.229], [8.801, 8.591, 24.708], [8.765, 10.338, 22.752], [2.089, 7.024, 18.859], [6.042, 3.34, 22.932], [3.552, 1.591, 24.711], [8.77, 6.849, 22.743], [4.783, 1.431, 21.067], [0.797, 6.843, 22.943], [3.434, 3.285, 20.595], [2.654, 3.382, 18.699], [10.062, 5.075, 21.202], [3.553, 8.582, 24.699], [7.511, 6.84, 24.325], [2.252, 5.051, 20.509], [10.178, 5.095, 23.23], [6.019, 7.515, 15.892], [7.849, 1.859, 19.767], [7.506, 3.345, 24.325], [3.518, 6.82, 22.751], [8.91, 6.616, 20.596], [5.935, 1.396, 19.4], [10.178, 8.59, 23.242], [3.512, 10.344, 22.754], [3.513, 3.331, 22.745], [3.551, 5.078, 24.705], [10.178, 1.592, 23.237], [1.111, 1.593, 24.767], [1.108, 5.093, 24.763], [7.509, 10.342, 24.333], [5.867, 8.645, 19.388], [9.951, 4.778, 16.247], [0.79, 3.342, 22.946], [2.262, 10.338, 24.342], [6.362, 8.588, 24.756], [0.791, 10.34, 22.959], [9.158, 3.334, 20.471], [5.981, 5.287, 19.374], [6.357, 5.091, 24.754], [1.049, 6.473, 14.242], [8.798, 5.099, 24.696], [1.246, 5.092, 18.713], [3.389, 0.196, 17.263], [7.162, 7.215, 19.804], [9.982, 1.562, 21.143], [2.261, 6.834, 24.336], [0.69, 8.548, 19.306], [2.296, 1.64, 20.714], [4.921, 1.592, 23.234], [9.277, 0.687, 16.835], [6.359, 1.598, 24.758], [7.697, 4.794, 20.296], [2.205, 4.833, 16.793], [4.929, 8.586, 23.232], [3.138, 10.4, 20.662], [6.037, 10.341, 22.948], [5.165, 4.723, 17.384], [2.262, 3.338, 24.333], [6.043, 6.837, 22.934], [4.748, 5.287, 21.043], [7.65, 5.546, 17.657], [5.517, 5.6, 15.648], [6.814, 9.875, 17.77], [10.157, 6.733, 19.041], [4.734, 6.943, 19.026], [8.102, 3.498, 12.735], [3.715, 3.311, 17.021], [9.635, 9.787, 18.922], [10.234, 3.822, 18.908], [9.16, 2.463, 14.735], [3.623, 2.264, 13.724], [8.946, 8.553, 16.28], [2.339, 5.207, 14.875], [7.062, 5.645, 11.741], [8.146, 10.005, 16.545], [4.112, 4.139, 14.962], [3.873, 6.714, 14.982], [5.563, 2.055, 14.216], [1.756, 3.459, 13.918], [1.982, 10.075, 18.525], [3.008, 1.739, 15.862], [8.323, 4.402, 16.545], [10.144, 10.062, 11.913], [7.441, 1.813, 13.815], [10.235, 3.274, 13.24], [7.946, 2.895, 17.186], [3.915, 9.201, 16.147]]}, "structure_after_r2SCAN": {"cell_angstrom": [10.5, 10.5, 30.0], "elements": "Si Si Si O Si O Si O O O O Si Si Si Si O O Si O Si Si O O Si O Si O O Si O O Si O Si O Si Si O Si Si Si O O O O O O O O Si O O O O Si O O O O O O O O O O O O O O O O O O Hf Hf O O O O O O O O O Hf O O O O O O O O Hf O O O Hf O Hf O O Hf O Hf Hf Hf O O O Hf O O Hf Hf O O Hf O O Hf Hf O O O Hf Hf O O Hf Hf O Hf O O O O Hf Hf O O Hf O O O Sn O O O O Sn O O O Sn O Sn O Tc O O O O O O Tc O Sn Sn O O", "tags": "101111000111011101011101101001101000010001110000010101001001000001010111211112112111222122212111221211221122222222112222112121111211212112121221111111111111111111111111111", "positions_angstrom": [[5.09, 7.852, 15.081], [4.583, 10.281, 6.153], [7.258, 6.883, 10.874], [10.456, 2.08, 11.635], [0.751, 8.878, 11.388], [8.466, 4.045, 10.071], [7.96, 3.932, 8.538], [3.571, 0.845, 5.395], [2.392, 4.998, 7.657], [2.972, 0.502, 12.852], [6.114, 6.883, 9.711], [1.044, 6.169, 12.796], [2.43, 1.911, 5.912], [3.307, -0.087, 11.367], [4.789, 3.181, 10.491], [3.084, 0.723, 9.96], [4.439, 0.126, 7.756], [3.623, 6.042, 11.038], [9.932, 1.533, 7.411], [7.545, 4.027, 11.388], [9.488, 0.806, 11.319], [6.897, 8.162, 11.79], [4.771, 2.489, 8.933], [5.341, 8.454, 12.144], [4.395, 4.757, 10.445], [3.667, 1.329, 8.557], [3.062, 6.75, 9.724], [2.744, 3.464, 5.484], [8.448, 7.494, 6.71], [0.475, 7.559, 12.271], [4.807, 9.754, 11.359], [3.612, 7.319, 6.44], [4.521, 7.075, 11.886], [7.721, 10.218, 5.971], [0.664, 5.128, 5.791], [2.115, 6.365, 8.488], [6.062, 6.389, 8.178], [6.325, 3.074, 10.966], [2.249, 4.91, 6.032], [8.604, 1.15, 8.265], [9.87, 1.815, 5.807], [2.404, 5.635, 12.046], [0.256, 8.622, 9.892], [8.77, 6.899, 10.332], [9.361, 3.34, 5.47], [0.924, 1.578, 5.342], [7.606, 2.42, 8.08], [9.434, 7.773, 7.987], [8.337, 8.736, 5.669], [10.002, 7.312, 9.373], [4.711, 6.505, 7.318], [3.948, 2.602, 11.732], [7.852, 10.403, 7.584], [8.08, 0.699, 12.094], [9.651, 4.77, 6.213], [9.295, 4.494, 7.786], [0.632, 6.184, 9.139], [6.132, 10.405, 5.626], [3.072, 6.178, 5.384], [10.405, 5.04, 12.674], [4.128, 8.732, 5.854], [7.008, 7.414, 7.403], [8.808, 6.131, 5.879], [6.715, 4.896, 8.168], [2.352, 7.602, 7.449], [2.321, 9.132, 11.344], [8.712, 0.802, 5.228], [5.2, 8.705, 13.738], [2.51, 1.845, 7.539], [9.105, 0.789, 9.749], [7.542, 4.15, 15.06], [7.839, -0.127, 14.842], [9.781, 1.24, 24.53], [4.204, 6.53, 20.432], [9.726, -0.329, 20.368], [5.479, 1.419, 17.461], [10.726, 8.18, 20.909], [9.75, 2.991, 22.576], [5.354, 9.892, 18.839], [6.219, 3.005, 19.34], [2.096, 8.226, 24.604], [5.603, 8.229, 20.905], [7.781, 9.729, 20.138], [2.976, 8.297, 20.753], [5.905, 4.728, 23.06], [9.784, 8.232, 24.54], [9.748, 9.98, 22.584], [2.917, 6.622, 18.826], [7.025, 2.982, 22.764], [4.535, 1.233, 24.542], [9.753, 6.49, 22.575], [5.749, 1.08, 20.866], [1.78, 6.485, 22.775], [4.389, 2.924, 20.463], [3.39, 3.056, 18.687], [11.046, 4.73, 20.945], [4.536, 8.224, 24.53], [8.494, 6.482, 24.157], [3.201, 4.691, 20.528], [11.161, 4.736, 23.062], [6.514, 7.139, 15.521], [8.708, 1.503, 19.639], [8.489, 2.986, 24.156], [4.501, 6.462, 22.582], [9.74, 6.257, 20.443], [6.814, 1.05, 19.137], [11.161, 8.231, 23.073], [4.495, 9.985, 22.586], [4.496, 2.973, 22.577], [4.534, 4.719, 24.536], [11.161, 1.234, 23.069], [2.094, 1.234, 24.599], [2.091, 4.734, 24.594], [8.492, 9.984, 24.164], [6.728, 8.306, 19.223], [10.422, 4.183, 15.882], [1.773, 2.984, 22.778], [3.245, 9.98, 24.174], [7.345, 8.229, 24.588], [1.774, 9.981, 22.79], [9.986, 2.956, 20.323], [6.846, 4.949, 19.202], [7.34, 4.733, 24.586], [1.44, 6.361, 14.368], [9.781, 4.74, 24.527], [1.948, 4.737, 18.888], [4.08, -0.083, 17.19], [8.061, 6.864, 19.524], [10.893, 1.223, 20.97], [3.244, 6.476, 24.167], [1.564, 8.193, 19.242], [3.253, 1.286, 20.656], [5.904, 1.233, 23.066], [10.106, 0.15, 16.372], [7.342, 1.239, 24.589], [8.56, 4.482, 20.206], [2.676, 4.488, 16.826], [5.912, 8.228, 23.064], [4.062, 10.043, 20.527], [7.02, 9.983, 22.78], [5.666, 4.451, 17.234], [3.245, 2.98, 24.165], [7.026, 6.478, 22.766], [5.701, 4.919, 20.896], [8.308, 4.907, 17.474], [5.915, 5.253, 15.464], [7.639, 9.685, 17.576], [10.965, 6.407, 18.89], [5.597, 6.596, 18.886], [8.244, 3.377, 12.673], [4.254, 3.007, 16.927], [10.574, 9.482, 18.769], [10.958, 3.42, 18.706], [9.342, 2.279, 14.627], [3.812, 2.062, 13.684], [9.277, 8.147, 15.81], [2.629, 4.967, 14.946], [7.081, 5.534, 11.768], [8.76, 9.693, 16.172], [4.428, 3.877, 14.831], [4.23, 6.418, 14.951], [5.737, 1.67, 14.097], [1.97, 3.274, 13.936], [2.828, 9.778, 18.56], [3.468, 1.453, 15.816], [8.838, 3.735, 16.308], [10.36, 10.079, 11.921], [7.606, 1.677, 13.684], [10.477, 3.181, 13.221], [8.528, 2.26, 17.074], [4.504, 8.821, 16.204]]}, "run_times": ["melt and quench of 2 cells with the learned potential PET-MAD, 64 runs (171 atoms): 4,347 to 7,940 s each on 4 vCPUs (AMD EPYC).", "r²SCAN relaxation, 126 runs (171 atoms): 133 to 1,594 s each on 16 vCPUs (AMD EPYC, Intel Xeon).", "HSE06 single point, 4 runs (171 atoms): 742 to 1,314 s each on 16 vCPUs (AMD EPYC)."]}